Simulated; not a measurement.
{"formula": "K4NaF5", "space_group": "R-3m", "property": "band gap", "method": {"name": "HSE06, without phonons or spin–orbit coupling, but for the values that name the coupling", "program": "dft"}, "structure": {"cell": {"a": 3.647, "c": 45.222}, "sites": [["K", "6c", 0, 0, 0.2017], ["K", "6c", 0, 0, 0.3951], ["Na", "3a", 0, 0, 0], ["F", "3b", 0, 0, 0.5], ["F", "6c", 0, 0, 0.0967], ["F", "6c", 0, 0, 0.3065]], "relaxed_in": "r²SCAN", "starting_structure": "a calculated one from the Alexandria database"}, "values": {"band_gap_eV": 8.19, "gap_type": "direct", "valence_top_at": "Γ", "conduction_bottom_at": "Γ", "least_direct_gap_eV": 8.19, "band_gap_with_spin_orbit_eV": 8.19}, "ground_state": {"method": "r²SCAN", "program": "dft", "energy_above_hull_meV_per_atom": 24, "band_gap_eV": 6.84, "magnetic_order": "none"}, "notes_on_the_results": {"notes": ["Spin–orbit coupling doesn't change the gap in r²SCAN on this structure, and so is taken not to change HSE06's."], "on_the_method": {"known_error": "In our tests on 19 halides to which it gave over 6 eV, HSE06 was 2 eV narrower than the measured gap on average."}}, "run_times": {"this_property": ["HSE06 single point with band energies (10 atoms, 25 k-points, bands at 4 k-points): 9 s on 16 vCPUs (Intel Xeon).", "r²SCAN+SOC single point with band energies (10 atoms, 64 k-points, with a search for the band edges over many further k-points): 10 s on 16 vCPUs (Intel Xeon).", "Together these used 5.1 vCPU-minutes.", "Of these, the runs added for a study of the band edges with spin–orbit coupling (methods run: r²SCAN+SOC) used 2.7 vCPU-minutes.", "A calculation may also rest on runs that weren't added for it."]}}